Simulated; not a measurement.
{"formula": "Sr2GaAl3", "space_group": "Pmm2", "property": "optical response and colour of a metal", "method": {"name": "r²SCAN", "program": "dft", "known_error": "In our tests on 21 metals, its reflectance near 633 nm missed the measured one by 4 percentage points in the median, but by 19 to 28 in copper, TiN and AuAl₂, and in an earlier test by 38 in VN."}, "notes": ["The spectrum is that of independent particles, without local fields or spin–orbit coupling. The free electrons' damping isn't calculated, but taken as 0.1 eV. The transitions between bands are smeared by 0.1 eV, and their lifetimes, which would smooth peaks and dips, are left out.", "A reflectance is a flat surface's at normal incidence, and the colour is that of its mirror reflection in daylight. They and ε are means over polarisations. The film is free-standing and has that mean ε, and the sunlight is AM1.5G. The sphere is far smaller than the wavelength, and a value for a range is a mean over photon energy. The dip is the lowest clear local minimum from 390 to 750 nm, and its place is only rough.", "The lowest plasmon is taken as the first energy at which ε₁ rises through zero with an ε₂ under 2, or under 5 if that zero is sharp. The strongest peak of energy loss can lie far higher. Over 8 eV ε₁ often grazes zero, so the plasmon can be many eV wide, and another zero could have counted. Its energy hasn't been tested against measurement."], "structure": {"cell": {"a": 4.439, "b": 4.842, "c": 7.69}, "sites": [["Sr", "1a", 0, 0, 0], ["Sr", "1c", 0.5, 0, 0.4944], ["Ga", "1b", 0, 0.5, 0.3297], ["Al", "1b", 0, 0.5, 0.6588], ["Al", "1d", 0.5, 0.5, 0.168], ["Al", "1d", 0.5, 0.5, 0.8305]], "relaxed_in": "r²SCAN", "starting_structure": "a calculated one from the Alexandria database"}, "values": {"unscreened_plasma_energy_of_free_electrons_eV": 3.62, "least_unscreened_plasma_energy_over_polarisations_eV": 2.78, "polarisation_of_plasmon_and_onset": "along a", "lowest_plasmon_eV": 11.38, "interband_onset_eV": null, "reflectance_percent": {"450 nm": 44, "550 nm": 30, "633 nm": 49, "650 nm": 51}, "permittivity_at_633_nm": {"ε1": -2.9, "ε2": 9.9}, "dip_in_reflectance": {"wavelength_nm": 540, "reflectance_percent": 29}, "interband_ε2": {"0.5 eV": 22, "0.75 eV": 19, "1 eV": 9.9, "1.25 eV": 18, "1.5 eV": 21, "2 eV": 8.8, "3 eV": 15, "5 eV": 5.0}, "plasmonic_quality_−ε1/ε2_at_633_nm": 0.29, "colour_CIELAB": {"L*": 66, "a*": 19, "b*": -10, "C*": 21}, "sunlight_absorbed_by_an_opaque_piece_percent": 52, "daylight_through_a_10_nm_film_percent": 48, "width_of_hyperbolic_range_eV": 0.0, "absorption_of_a_small_sphere_in_water_um2_per_um3": {"400 to 700 nm": 15, "700 to 1350 nm": 6.1}, "mean_interband_ε2_from_800_to_2500_nm": 17}, "ground_state": {"method": "r²SCAN", "program": "dft", "energy_above_hull_meV_per_atom": 18, "magnetic_order": "none"}, "notes_on_the_results": {"notes": ["The free electrons' plasma energy is 3.62 eV (4.0 along a, 2.8 along b and 4.0 along c). The plasmon is given for light polarised along a, where the crystal conducts best. That polarisation's ε₁ first rises through zero at 1.08 eV, but with an ε₂ of 14 that is too damped to count as a plasmon. The lowest zero that is sharp, or has little loss, is the plasmon at 11.38 eV. By axis, the lowest plasmons are: none under 8 eV (a zero at 1.08 eV is too damped) along a, 0.75 eV along b and none under 8 eV (a zero at 1.07 eV is too damped) along c.", "Up to 8 eV, the mean ε₂ of the transitions between bands has local peaks of 23 at 1.4 eV and 16 at 2.9 eV. For light polarised along a, the ε₂ of the transitions between bands is already over 1 at 0.3 eV, the lowest energy that is looked at, so no onset is given. A clear window, in which it stays under 1 just above the plasmon, is looked for only where the plasmon lies under 5 eV.", "At 633 nm, by axis, ε is −5.5 + 11i along a, 2.4 + 8.0i along b and −5.6 + 11i along c. Depending on the polarisation, it reflects 57% along a, 34% along b and 57% along c, a contrast of 23 points.", "Between 0.5 and 5 eV, a small sphere of it in water absorbs with its most prominent peak at 2.11 eV, where its cross-section for each volume is 24 μm² per μm³ and ε is −1.5 + 7.6i for the polarisation that absorbs most. By 5 eV that cross-section has risen further, to 119. The sphere's plasmon needs ε₁ near −3.5 and a small ε₂.", "From 2.83 eV to 4.53 eV, ε₁ is negative for one polarisation and positive for another, and that is the widest of several such stretches. But to count as hyperbolic it has to be larger in size than ε₂ in both, and no such range is 0.05 eV wide. Within that stretch it comes nearest at 3.24 eV, where ε is −7.1 + 12i along a, 7.0 + 10i along b and −6.9 + 12i along c."]}, "run_times": {"this_property": ["r²SCAN single point with independent-particle optics (6 atoms, 336 k-points, 168-point k-mesh for the optics, 79 bands, k·p interpolation between the k-points): 53 s on 4 vCPUs (AMD EPYC)."]}}